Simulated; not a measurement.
{"formula": "Sr5Ga6O14", "space_group": "P2_1/c", "property": "point defect", "of": {"defect": "Dy on Sr's site", "site": ["Sr", "4e", 0.1593, 0.09, 0.469]}, "method": {"name": "r²SCAN supercell at one k-point, searched from several starting structures in PBEsol, corrected for its size, and set against HSE06's band edges, with the 4f electrons of Dy held in the core, as many as Dy³⁺ has", "program": "VASP 6.6.1, with our DFT code for the band edges and the permittivity, and pydefect 0.10.1 for the correction", "known_error": "This sort of defect wasn't checked systematically, but donors' levels deeper than 0.1 eV were 0.4 eV from measured ones on average, and anion vacancies' 0.6 eV; any level at which the 4f shell of Dy gains or loses an electron is missing, and so is any charge that needs one; formation energies were 0.5 eV off for Schottky and Frenkel pairs, nearly all in halides, and a like calculation of neutral oxygen vacancies was 0.8 eV off."}, "notes": ["The remaining notes are on the crystal's structure and ground state.", "The measured crystal that matches it was made under high pressure, and may be only metastable at normal pressure.", "The gap in r²SCAN is typically 20 to 30% too narrow, by our tests."], "caution": "Some of these results are doubtful; see the notes after them.", "structure": {"cell": {"a": 8.156, "b": 8.191, "c": 10.894, "beta": 92.33}, "sites": [["Sr", "2a", 0, 0, 0], ["Sr", "4e", 0.1593, 0.09, 0.469], ["Sr", "4e", 0.4083, 0.7477, 0.0026], ["Ga", "4e", 0.1043, 0.7287, 0.7394], ["Ga", "4e", 0.2688, 0.0862, 0.753], ["Ga", "4e", 0.3867, 0.0598, 0.2122], ["O", "4e", 0.1015, 0.1816, 0.8377], ["O", "4e", 0.1058, 0.7208, 0.9056], ["O", "4e", 0.1633, 0.5774, 0.1618], ["O", "4e", 0.228, 0.5819, 0.6515], ["O", "4e", 0.3369, 0.2381, 0.6387], ["O", "4e", 0.4133, 0.0586, 0.3771], ["O", "4e", 0.4243, 0.0104, 0.8654]], "relaxed_in": "r²SCAN", "starting_structure": "a measured one from the Crystallography Open Database"}, "values": {"host_band_gap_eV": 4.76, "stable_charges": null, "transition_levels": [{"charges": "+1/0", "above_valence_band_eV": null, "below_conduction_band_eV": null}, {"charges": "0/-1", "above_valence_band_eV": null, "below_conduction_band_eV": null}], "formation_energy_with_fermi_level_at_valence_band_top_eV": {"+1": -2.6, "0": null, "-1": 6.58}, "formation_energy_with_fermi_level_in_mid_gap_eV": -0.22, "growth_for_these_energies": {"favours_the_defect": "most", "chemical_potentials_from_elements_at_0_K_eV": {"Dy": -4.14, "Sr": -2.2}, "in_equilibrium_with": ["solid Sr₃Ga₄O₉ from the Materials Project", "solid SrGa₄ from the Materials Project", "solid SrDy₂O₄ from the Materials Project"]}, "unpaired_electrons_outside_4f_shells": {"+1": 0, "0": 1, "-1": 0}}, "ground_state": {"method": "r²SCAN", "program": "our DFT code", "energy_above_hull_meV_per_atom": 4, "magnetic_order": "none"}, "notes_on_the_results": {"notes": ["Charges from +1 to −1 were calculated, in a supercell of 100 atoms whose images lie 11.6 Å apart. There, at one mean-value k-point, away from Γ, VASP relaxed eleven defect structures with PBEsol, and then, with r²SCAN, the best at each charge that the defect held. A relaxation stops, often at its first step in the second functional, once it is predicted to gain under 4 meV more in the first or 8 meV in the second, and that gain is counted. One that runs out of steps may have up to 50 meV left. The size correction (after Kumagai and Oba) uses a static permittivity of 8.2 to 12.2 by axis. Of three sites it is on the one that is lowest at a charge of +1, by 0.17 and 0.21 eV in PBEsol. Its other charges were started only there, and on another site its levels may differ.", "Aligned by the mean electrostatic potential, HSE06's valence-band top lies 0.77 eV below r²SCAN's, and its conduction-band bottom 0.31 eV above r²SCAN's, whose gap is 3.68 eV with the supercell's settings. Unless it is said below, a deep level stays put while those edges move, so its depth changes by that edge's shift.", "The charges' crossing (+1/−1) lies 4.59 eV above the valence-band top.", "At a charge of +1, it has 6 O at 2.15 to 2.61 Å, where Sr had 6 O at 2.35 to 2.82 Å. At a charge of −1, it has 5 O at 2.09 to 2.39 Å, where Sr had 6 O at 2.35 to 2.82 Å (of which 1 O is now 3.05 Å away), and lies 0.3 Å off the site, and one O atom has moved 1.0 Å towards the defect's site. At a charge of 0 the defect has the localised electron. 34% of its orbital is on one Ga, with 35% in all on two O and 6% on one Dy nearby. The Ga's 4 bonds to O, of 1.83 to 1.88 Å, lengthen by between 0.07 and 0.17 Å. The Ga moves 0.26 Å relative to those neighbours.", "These energies put the crystal 4 meV per atom above its competing phases of other formulas, which is within the functional's error, so it is taken as level with them, which narrows the chemical potentials' range or fixes them.", "The following capture's numbers are only for information, and aren't settled, since the energy of one of its two charges isn't. At a charge of 0 the defect can capture a hole from the valence-band top, which frees 4.51 eV. The atoms then move, by 5.9 amu^½ Å in mass-weighted distance, and give 1.81 eV to phonons, so the emission peaks at 2.70 eV. Of that relaxation, 0.36 eV is the correction for the cell's size, mostly for the ions' polarisation beyond it. The motion and its forces are only those within the cell. By the forces that set off that motion, the phonons' mean energy is 53 meV, and so the Huang–Rhys factor is 34. That makes the band 0.73 eV wide at half its height in the cold, and 0.83 eV at 300 K. The two states' parabolas cross 1.0 eV up, which is the classical barrier to capture without light. Any error in HSE06's gap passes into these energies.", "The 4f electrons of Dy are held in the core, so any band edge, level or trapping that they would bring is left out. At a charge of −1 the extra electrons spread widely from each of the search's usual starting structures that settled in PBEsol, whose conduction band lies too low. So four distorted starting structures were relaxed again at a k-point where that band lies 0.61 eV higher. The lowest structure that kept those electrons localised was relaxed in r²SCAN at the usual k-point, and kept them there too.", "At a charge of 0 the electron is loosely trapped. In our tests such ones came out up to 1.1 eV deeper than in HSE06, so that charge's energy and levels aren't settled.", "These numbers aren't settled, and are only for information. The charges that came out stable are +1, 0 and −1. With the Fermi level at the valence-band top, the formation energy came out at 1.90 eV at a charge of 0. A localised carrier's energy is from an orbital of the distorted cell without it, and moves with its band edge from r²SCAN to HSE06. Counted from the valence-band top, the runs put the level (+1/0) at 4.51 eV and the level (0/−1) at 4.68 eV.", "O₂ is taken as no richer than at 1000 K and 1 bar, and all else is at 0 K. With the Fermi level less than 2.60 eV above the valence-band top its energy is below zero, so it would form until it had pushed the Fermi level back.", "Only the nearest neighbours are listed, so longer bonds may be left out. HSE06 often makes so wide a gap too narrow, by a few tenths of an eV or, in the widest, by over 2 eV, so levels may lie further from one edge or both than is given, and one just inside the true gap may be missed. The edges' error also passes into the formation energies of charged states, and of those with a shallow or localised carrier."]}, "run_times": {"this_property": ["Our DFT code, r²SCAN single point (50 atoms, 18 k-points): 12 s on 16 vCPUs (AMD EPYC).", "Our DFT code, HSE06 single point with band energies (50 atoms, 8 k-points, bands at 1 k-point): 2.8 min on 32 vCPUs (AMD EPYC).", "Our DFT code, r²SCAN single point with band energies (50 atoms, 36 k-points, bands at 4 k-points): 19 s on 16 vCPUs (AMD EPYC).", "Our DFT code, r²SCAN DFPT Γ-point phonons, permittivity and Born charges with their ground state (50 atoms, 18 k-points, further k-points of its own for the field's response): 5.1 min on 16 vCPUs (AMD EPYC).", "pydefect, finite-size charge corrections, 18 runs: 2 to 4 s each on 4 vCPUs, summing to 44 s.", "Its runs, timed or not, include those on the perfect crystal, and any on an element, but not those behind its hull of competing phases."]}}